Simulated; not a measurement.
{"formula": "Ca4PdZn3", "space_group": "Pmm2", "property": "electric field gradients and quadrupole couplings", "method": {"name": "r²SCAN", "program": "our DFT code", "known_error": "In our tests on 74 crystals, 83 quadrupole couplings of various elements lay typically 10% from the measured ones, and within 25% four times in five, though small ones can be far off."}, "notes": ["The gradients are for atoms at rest. Vzz is the tensor's principal value of largest size. A coupling is the size of eQVzz/h, for the isotope's tabulated quadrupole moment Q (Stone, IAEA, INDC(NDS)-0833, 2021). A site's number counts its element's sites in the structure's order.", "The gradient at Pd is what is left of large parts that cancel. In our repeats of gradients over 0.3 × 10²¹ V/m² that passed our other checks, our DFT code's and VASP's sizes differed by over a quarter at 3 of 36 sites of Pd and 12 of 55 of Pt."], "caution": "Some of these results are doubtful; see the notes after them.", "structure": {"cell": {"a": 4.177, "b": 4.375, "c": 11.137}, "sites": [["Ca", "1a", 0, 0, 0], ["Ca", "1b", 0, 0.5, 0.2988], ["Ca", "1c", 0.5, 0, 0.5171], ["Ca", "1d", 0.5, 0.5, 0.7939], ["Pd", "1a", 0, 0, 0.715], ["Zn", "1b", 0, 0.5, 0.5922], ["Zn", "1c", 0.5, 0, 0.2144], ["Zn", "1d", 0.5, 0.5, 0.0892]], "relaxed_in": "r²SCAN", "starting_structure": "a calculated one from the Alexandria database"}, "values": {"sites": {"Ca1": {"Vzz_1e21_V_per_m2": 0.08, "asymmetry": 0.84, "isotope": "43Ca", "quadrupole_coupling_size_MHz": 0.075, "highest_NQR_line_MHz": 0.015}, "Ca2": {"Vzz_1e21_V_per_m2": 0.54, "asymmetry": 0.82, "isotope": "43Ca", "quadrupole_coupling_size_MHz": 0.531, "highest_NQR_line_MHz": 0.106}, "Ca3": {"Vzz_1e21_V_per_m2": -0.49, "asymmetry": 0.32, "isotope": "43Ca", "quadrupole_coupling_size_MHz": 0.483, "highest_NQR_line_MHz": 0.103}, "Ca4": {"Vzz_1e21_V_per_m2": -1.11, "asymmetry": 0.44, "isotope": "43Ca", "quadrupole_coupling_size_MHz": 1.09, "highest_NQR_line_MHz": 0.229}, "Pd": {"Vzz_1e21_V_per_m2": -4.79, "asymmetry": 0.79, "isotope": "105Pd", "quadrupole_coupling_size_MHz": 76.4, "highest_NQR_line_MHz": 20.9}, "Zn1": {"Vzz_1e21_V_per_m2": 4.33, "asymmetry": 0.78, "Vzz_axis": "along a", "isotope": "67Zn", "quadrupole_coupling_size_MHz": 12.8, "highest_NQR_line_MHz": 3.51}, "Zn2": {"Vzz_1e21_V_per_m2": 4.02, "asymmetry": 0.55, "Vzz_axis": "along a", "isotope": "67Zn", "quadrupole_coupling_size_MHz": 11.9, "highest_NQR_line_MHz": 3.38}, "Zn3": {"Vzz_1e21_V_per_m2": 4.03, "asymmetry": 0.37, "Vzz_axis": "along a", "isotope": "67Zn", "quadrupole_coupling_size_MHz": 11.9, "highest_NQR_line_MHz": 3.48}}}, "ground_state": {"method": "r²SCAN", "program": "our DFT code", "energy_above_hull_meV_per_atom": 6, "magnetic_order": "none"}, "notes_on_the_results": {"notes": ["At Ca1, Ca2, Ca3, Ca4 and Pd, a coarser mesh of k-points may change the gradient by up to a quarter, or by 0.04 × 10²¹ V/m² where it is small.", "Where the asymmetry is near 1, Vzz's sign and axis say little."]}, "run_times": {"this_property": ["Our DFT code, r²SCAN single point with electric field gradients, 2 runs (8 atoms): 19 s (880 k-points) and 45 s (1,980 k-points) on 16 vCPUs (AMD EPYC)."]}}